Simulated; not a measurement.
{"series": "Wet etching by water, with 3 further water molecules: Ge–GeH₃, with H or GeH₃ on the centre", "what_changes": "the number of GeH₃ groups on the centre", "about": "These values are gathered from the members' own records, and the series may have further members that aren't given here. A pair of members is compared in the methods that have both. The methods disagree on it if two put it in opposite orders, each by more than any stated margin, and it's otherwise too close to tell if one is within that margin. Signs are counted likewise. A percentage is null where the mean size is within the margin. Agreement between methods doesn't show that they're right.", "quantities": [{"quantity": "the free-energy barrier at 25 °C, in kJ/mol, as the largest rise from the separate reactants, their complex or an intermediate", "methods_and_checks": ["Each cluster is a free molecule, whose name gives the bond that breaks after a dash, or as atoms 1 and 2 of its SMILES, and one step's rate isn't a film's etch rate. The functionals' values are def2-TZVPD single points by PySCF 2.15.1, in SMD water unless another continuum is named, on B3LYP-D4's structures, which a learned potential proposed, and with B3LYP-D4's vibrations. Any CCSD(T) is Psi4 1.11's DLPNO, with MP2's correction to the basis limit and ωB97M-V's solvation. The separate reactants are the cluster alone, and the etchant with its waters, each at 1 mol/L but for water, which is pure. Every method's barrier is along the path whose top is the lowest found by ωB97M-V, though it may start from a minimum beside that path, and every method's highest free energy is on that same path, which needn't be the lowest by the other methods. These calculations missed their check against measurements. ωB97M-V's barriers are 13 kJ/mol (17%) off on average for molecules in water, and order 49 of 53 clearly different pairs rightly, but its differences are about as far off as the measured ones are large. Against films' etch rates it's 27 kJ/mol (30%) off for Si, Ge and their compounds, and 44 (54%) too low for metals' oxides. It orders only 24 of 35 clear pairs of films rightly, and wrongly makes nitride faster than silica in dilute HF, and Ge slower than Si in H₂O₂."], "members": [{"member": "GeH₃–GeH₃", "note": "Direct. Its record lists a doubt.", "ωB97M-V": 165.8, "PBE0-D3(BJ)": 169.1, "r²SCAN-D4": 165.3, "LC-ωPBE-D3(BJ)": 182.2, "ωB97M-V in C-PCM": 184.1}, {"member": "GeH₂(GeH₃)–GeH₃", "note": "Direct. Its record lists a doubt.", "ωB97M-V": 168.8, "PBE0-D3(BJ)": 172.8, "r²SCAN-D4": 170.7, "LC-ωPBE-D3(BJ)": 185.7, "CCSD(T)": 183.8, "ωB97M-V in C-PCM": 192.1}, {"member": "GeH(GeH₃)₂–GeH₃", "note": "Direct. Its record lists a doubt.", "ωB97M-V": 176.7, "PBE0-D3(BJ)": 179.8, "r²SCAN-D4": 175.7, "LC-ωPBE-D3(BJ)": 190.7, "ωB97M-V in C-PCM": 208.5}, {"member": "Ge(GeH₃)₃–GeH₃", "note": "Direct. Its record lists a doubt.", "ωB97M-V": 184.3, "PBE0-D3(BJ)": 187.8, "r²SCAN-D4": 183.1, "LC-ωPBE-D3(BJ)": 199.2, "ωB97M-V in C-PCM": 217.4}], "agreement": {"margin": 4.0, "all methods": {"on_each_member's_sign": {"agree": 4, "disagree": 0}, "on_each_pair's_order": {"agree": 5, "disagree": 0, "too_close_to_tell": 1}}, "PBE0-D3(BJ) against ωB97M-V": {"on_each_member's_sign": {"agree": 4, "disagree": 0}, "on_each_pair's_order": {"agree": 5, "disagree": 0, "too_close_to_tell": 1}, "mean_difference": 3.48, "mean_absolute_difference_as_percent_of_the_mean_size": 2.0, "mean_absolute_difference_in_changes_between_members_as_percent_of_their_mean_size": 4.6}, "r²SCAN-D4 against ωB97M-V": {"on_each_member's_sign": {"agree": 4, "disagree": 0}, "on_each_pair's_order": {"agree": 5, "disagree": 0, "too_close_to_tell": 1}, "mean_difference": -0.2, "mean_absolute_difference_as_percent_of_the_mean_size": 0.7, "mean_absolute_difference_in_changes_between_members_as_percent_of_their_mean_size": 15.5}, "LC-ωPBE-D3(BJ) against ωB97M-V": {"on_each_member's_sign": {"agree": 4, "disagree": 0}, "on_each_pair's_order": {"agree": 5, "disagree": 0, "too_close_to_tell": 1}, "mean_difference": 15.5, "mean_absolute_difference_as_percent_of_the_mean_size": 8.9, "mean_absolute_difference_in_changes_between_members_as_percent_of_their_mean_size": 16.1}, "ωB97M-V in C-PCM against ωB97M-V": {"on_each_member's_sign": {"agree": 4, "disagree": 0}, "on_each_pair's_order": {"agree": 5, "disagree": 0, "too_close_to_tell": 1}, "mean_difference": 26.6, "mean_absolute_difference_as_percent_of_the_mean_size": 15.3, "mean_absolute_difference_in_changes_between_members_as_percent_of_their_mean_size": 83.4}}}, {"quantity": "the path's highest free energy above the separate reactants at 25 °C, in kJ/mol", "methods_and_checks": ["Each cluster is a free molecule, whose name gives the bond that breaks after a dash, or as atoms 1 and 2 of its SMILES, and one step's rate isn't a film's etch rate. The functionals' values are def2-TZVPD single points by PySCF 2.15.1, in SMD water unless another continuum is named, on B3LYP-D4's structures, which a learned potential proposed, and with B3LYP-D4's vibrations. Any CCSD(T) is Psi4 1.11's DLPNO, with MP2's correction to the basis limit and ωB97M-V's solvation. The separate reactants are the cluster alone, and the etchant with its waters, each at 1 mol/L but for water, which is pure. Every method's barrier is along the path whose top is the lowest found by ωB97M-V, though it may start from a minimum beside that path, and every method's highest free energy is on that same path, which needn't be the lowest by the other methods. These calculations missed their check against measurements. ωB97M-V's barriers are 13 kJ/mol (17%) off on average for molecules in water, and order 49 of 53 clearly different pairs rightly, but its differences are about as far off as the measured ones are large. Against films' etch rates it's 27 kJ/mol (30%) off for Si, Ge and their compounds, and 44 (54%) too low for metals' oxides. It orders only 24 of 35 clear pairs of films rightly, and wrongly makes nitride faster than silica in dilute HF, and Ge slower than Si in H₂O₂."], "members": [{"member": "GeH₃–GeH₃", "ωB97M-V": 165.8, "PBE0-D3(BJ)": 169.1, "r²SCAN-D4": 165.3, "LC-ωPBE-D3(BJ)": 182.2, "ωB97M-V in C-PCM": 184.1}, {"member": "GeH₂(GeH₃)–GeH₃", "ωB97M-V": 168.8, "PBE0-D3(BJ)": 172.8, "r²SCAN-D4": 170.7, "LC-ωPBE-D3(BJ)": 185.7, "CCSD(T)": 183.8, "ωB97M-V in C-PCM": 192.1}, {"member": "GeH(GeH₃)₂–GeH₃", "ωB97M-V": 176.7, "PBE0-D3(BJ)": 179.8, "r²SCAN-D4": 175.7, "LC-ωPBE-D3(BJ)": 190.7, "ωB97M-V in C-PCM": 208.5}, {"member": "Ge(GeH₃)₃–GeH₃", "ωB97M-V": 184.3, "PBE0-D3(BJ)": 187.8, "r²SCAN-D4": 183.1, "LC-ωPBE-D3(BJ)": 199.2, "ωB97M-V in C-PCM": 217.4}], "agreement": {"margin": 4.0, "all methods": {"on_each_member's_sign": {"agree": 4, "disagree": 0}, "on_each_pair's_order": {"agree": 5, "disagree": 0, "too_close_to_tell": 1}}, "PBE0-D3(BJ) against ωB97M-V": {"on_each_member's_sign": {"agree": 4, "disagree": 0}, "on_each_pair's_order": {"agree": 5, "disagree": 0, "too_close_to_tell": 1}, "mean_difference": 3.48, "mean_absolute_difference_as_percent_of_the_mean_size": 2.0, "mean_absolute_difference_in_changes_between_members_as_percent_of_their_mean_size": 4.6}, "r²SCAN-D4 against ωB97M-V": {"on_each_member's_sign": {"agree": 4, "disagree": 0}, "on_each_pair's_order": {"agree": 5, "disagree": 0, "too_close_to_tell": 1}, "mean_difference": -0.2, "mean_absolute_difference_as_percent_of_the_mean_size": 0.7, "mean_absolute_difference_in_changes_between_members_as_percent_of_their_mean_size": 15.5}, "LC-ωPBE-D3(BJ) against ωB97M-V": {"on_each_member's_sign": {"agree": 4, "disagree": 0}, "on_each_pair's_order": {"agree": 5, "disagree": 0, "too_close_to_tell": 1}, "mean_difference": 15.5, "mean_absolute_difference_as_percent_of_the_mean_size": 8.9, "mean_absolute_difference_in_changes_between_members_as_percent_of_their_mean_size": 16.1}, "ωB97M-V in C-PCM against ωB97M-V": {"on_each_member's_sign": {"agree": 4, "disagree": 0}, "on_each_pair's_order": {"agree": 5, "disagree": 0, "too_close_to_tell": 1}, "mean_difference": 26.6, "mean_absolute_difference_as_percent_of_the_mean_size": 15.3, "mean_absolute_difference_in_changes_between_members_as_percent_of_their_mean_size": 83.4}}}, {"quantity": "the free energy of the whole reaction with the neutral reagent, between separate molecules with no explicit water at 25 °C, in kJ/mol", "methods_and_checks": ["Each cluster is a free molecule, whose name gives the bond that breaks after a dash, or as atoms 1 and 2 of its SMILES, and one step's rate isn't a film's etch rate. The functionals' values are def2-TZVPD single points by PySCF 2.15.1, in SMD water unless another continuum is named, on B3LYP-D4's structures, which a learned potential proposed, and with B3LYP-D4's vibrations. Any CCSD(T) is Psi4 1.11's DLPNO, with MP2's correction to the basis limit and ωB97M-V's solvation. The separate reactants are the cluster alone, and the etchant with its waters, each at 1 mol/L but for water, which is pure.", "Against eight measured equilibria, ωB97M-V's net reactions are 28 kJ/mol (109%) too favourable for the four in which HF replaces a borate's OH, and 6 (47%) off on average for the rest."], "members": [{"member": "GeH₃–GeH₃", "ωB97M-V": 3.9, "PBE0-D3(BJ)": 15.5, "r²SCAN-D4": 6.5, "LC-ωPBE-D3(BJ)": 7.5, "CCSD(T)": 9.5, "ωB97M-V in C-PCM": 4.6}, {"member": "GeH₂(GeH₃)–GeH₃", "ωB97M-V": 8.3, "PBE0-D3(BJ)": 20.3, "r²SCAN-D4": 10.3, "LC-ωPBE-D3(BJ)": 12.8, "CCSD(T)": 15.0, "ωB97M-V in C-PCM": 9.5}, {"member": "GeH(GeH₃)₂–GeH₃", "ωB97M-V": 14.8, "PBE0-D3(BJ)": 26.7, "r²SCAN-D4": 15.5, "LC-ωPBE-D3(BJ)": 20.4, "CCSD(T)": 21.9, "ωB97M-V in C-PCM": 16.1}, {"member": "Ge(GeH₃)₃–GeH₃", "ωB97M-V": 22.0, "PBE0-D3(BJ)": 34.6, "r²SCAN-D4": 22.4, "LC-ωPBE-D3(BJ)": 29.0, "ωB97M-V in C-PCM": 23.1}], "agreement": {"margin": 4.0, "all methods": {"on_each_member's_sign": {"agree": 3, "disagree": 0, "too_close_to_tell": 1}, "on_each_pair's_order": {"agree": 5, "disagree": 0, "too_close_to_tell": 1}}, "PBE0-D3(BJ) against ωB97M-V": {"on_each_member's_sign": {"agree": 3, "disagree": 0, "too_close_to_tell": 1}, "on_each_pair's_order": {"agree": 6, "disagree": 0}, "mean_difference": 12.0, "mean_absolute_difference_as_percent_of_the_mean_size": 98.2, "mean_absolute_difference_in_changes_between_members_as_percent_of_their_mean_size": 5.1}, "r²SCAN-D4 against ωB97M-V": {"on_each_member's_sign": {"agree": 3, "disagree": 0, "too_close_to_tell": 1}, "on_each_pair's_order": {"agree": 5, "disagree": 0, "too_close_to_tell": 1}, "mean_difference": 1.42, "mean_absolute_difference_as_percent_of_the_mean_size": 11.6, "mean_absolute_difference_in_changes_between_members_as_percent_of_their_mean_size": 13.0}, "LC-ωPBE-D3(BJ) against ωB97M-V": {"on_each_member's_sign": {"agree": 3, "disagree": 0, "too_close_to_tell": 1}, "on_each_pair's_order": {"agree": 6, "disagree": 0}, "mean_difference": 5.17, "mean_absolute_difference_as_percent_of_the_mean_size": 42.2, "mean_absolute_difference_in_changes_between_members_as_percent_of_their_mean_size": 18.6}, "ωB97M-V in C-PCM against ωB97M-V": {"on_each_member's_sign": {"agree": 3, "disagree": 0, "too_close_to_tell": 1}, "on_each_pair's_order": {"agree": 6, "disagree": 0}, "mean_difference": 1.08, "mean_absolute_difference_as_percent_of_the_mean_size": 8.8, "mean_absolute_difference_in_changes_between_members_as_percent_of_their_mean_size": 3.1}, "CCSD(T) against ωB97M-V": {"on_each_member's_sign": {"agree": 2, "disagree": 0, "too_close_to_tell": 1}, "on_each_pair's_order": {"agree": 3, "disagree": 0}, "mean_difference": 6.47, "mean_absolute_difference_as_percent_of_the_mean_size": 71.9, "mean_absolute_difference_in_changes_between_members_as_percent_of_their_mean_size": 13.8}}}]}